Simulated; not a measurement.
{"formula": "Sr2Ca(AsO4)2", "space_group": "R-3m", "property": "electronic permittivity and Born charges", "method": {"name": "HSE06 perturbation theory, with the ions held, on the structure from r²SCAN", "program": "dft", "known_error": "In our tests of HSE06 on 19 crystals without moments, the electronic permittivity was typically 2% from the measured one, and at worst 35% too low."}, "notes": ["The indices and the reflectance, at normal incidence, hold well below the gap and above the vibrations, and the polarisability is by Clausius and Mossotti's relation. A single permittivity is a mean over directions, and the single index and the reflectance follow from the mean electronic permittivity. The principal indices are listed lowest first, and the birefringence is their spread.", "Tensors have x along a and y in the plane of a and b, and a Born tensor is that of the atom at its site's listed position, with a row for each direction of the field. An element's sites are numbered in the structure's order.", "The remaining notes are on the crystal's structure and ground state.", "The gap in r²SCAN is typically 20 to 30% too narrow, by our tests."], "caution": "Some of these results are doubtful; see the notes after them.", "structure": {"cell": {"a": 5.554, "c": 19.77}, "sites": [["Sr", "6c", 0, 0, 0.2015], ["Ca", "3a", 0, 0, 0], ["As", "6c", 0, 0, 0.4035], ["O", "6c", 0, 0, 0.3193], ["O", "18h", 0.1669, 0.8331, 0.0982]], "relaxed_in": "r²SCAN", "starting_structure": "a calculated one, made by putting other elements into a structure from the Materials Project or the Crystallography Open Database and relaxing it with the learned potential PET-OMat"}, "values": {"electronic_permittivity": 3.07, "refractive_index": 1.75, "principal_refractive_indices": [1.745, 1.745, 1.765], "birefringence": 0.02, "reflectance_below_the_gap": 0.075, "electronic_polarisability_Å3_per_formula_unit": 17.2, "electronic_permittivity_tensor": [[3.05, 0, 0], [0, 3.05, 0], [0, 0, 3.12]], "born_charges_e": [{"site": "Sr", "mean": 2.7, "tensor": [[2.5, 0, 0], [0, 2.5, 0], [0, 0, 3.1]]}, {"site": "Ca", "mean": 2.53, "tensor": [[2.58, 0, 0], [0, 2.58, 0], [0, 0, 2.43]]}, {"site": "As", "mean": 3.31, "tensor": [[3.27, 0, 0], [0, 3.27, 0], [0, 0, 3.38]]}, {"site": "O1", "mean": -1.78, "tensor": [[-1.35, 0, 0], [0, -1.35, 0], [0, 0, -2.64]]}, {"site": "O2", "mean": -1.83, "tensor": [[-2.09, 0.32, 0.25], [0.32, -1.71, -0.14], [0.28, -0.16, -1.68]]}]}, "ground_state": {"method": "r²SCAN", "program": "dft", "energy_above_hull_meV_per_atom": 18, "magnetic_order": "none"}, "notes_on_the_results": {"notes": ["The structure's stability wasn't tested in HSE06. In r²SCAN a vibration at Γ is imaginary, at 55i cm⁻¹."]}, "run_times": {"this_property": ["HSE06 single point (13 atoms, 16 k-points): 9 s on 16 vCPUs (AMD EPYC).", "HSE06 DFPT permittivity and Born charges with their ground state (13 atoms, 16 k-points, further k-points of its own for the field's response): 24 s on 16 vCPUs (AMD EPYC).", "Together these used 8.8 vCPU-minutes."]}}